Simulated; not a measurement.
{"formula": "Cu2Al2TeS3", "space_group": "C2", "property": "piezoelectric response", "method": {"name": "r²SCAN, from the Berry phases and stresses of strained cells, the Born charges and the vibrations at Γ, at 0 K", "program": "dft", "known_error": "In our tests of r²SCAN on three crystals like wurtzite, d₃₃ was 2 to 20% from the measured one, and a soft crystal's coefficients, or those whose electrons' and atoms' parts largely cancel, can be much further off."}, "notes": ["The coefficients are the independent ones of one domain, in Voigt's notation, with x along a and y in the plane of a and b. e is for a held strain, and d for a free crystal.", "The values leave out spin–orbit coupling.", "The remaining notes are on the crystal's structure and ground state.", "r²SCAN puts Cu's and Ag's filled d levels too high, so such a compound's gap is typically 0.6 to 1.1 eV too narrow, and can close."], "caution": "Some of these results are doubtful; see the notes after them.", "structure": {"cell": {"a": 12.073, "b": 5.477, "c": 5.485, "beta": 116.09}, "sites": [["Cu", "4c", 0.1373, 0, 0.8612], ["Al", "4c", 0.1321, 0.5441, 0.4006], ["Te", "2a", 0, 0.2658, 0], ["S", "2b", 0, 0.7727, 0.5], ["S", "4c", 0.25, 0.2785, 0.7402]], "relaxed_in": "r²SCAN", "starting_structure": "a calculated one from the Open Quantum Materials Database"}, "values": {"largest_longitudinal_e_C_per_m2": 0.13, "largest_longitudinal_d_pC_per_N": 1.4, "largest_shear_d_pC_per_N": 2.4, "size_of_hydrostatic_d_pC_per_N": 0.3, "largest_longitudinal_g_mV_m_per_N": 18.4, "largest_thickness_coupling_k2_percent": 0.2, "largest_shear_thickness_coupling_k2_percent": 0.3, "largest_clamped_film_e31f_C_per_m2": 0.13, "largest_harvesting_figure_GPa": 0.2, "e_C_per_m2": {"e14": -0.01, "e16": 0.06, "e21": 0.09, "e22": -0.06, "e23": -0.09, "e25": -0.03, "e34": -0.1, "e36": -0.04}, "d_pC_per_N": {"d14": -0.3, "d16": 1.3, "d21": 1.5, "d22": -0.9, "d23": -0.9, "d25": 0.0, "d34": -2.2, "d36": -0.7}, "elastic_constants_GPa": {"C11": 127, "C12": 64.0, "C13": 46.7, "C22": 107, "C23": 60.2, "C33": 118, "C44": 46.1, "C55": 31.2, "C66": 47.3, "C15": -12.9, "C25": 1.6, "C35": 14.1, "C46": 0.3}}, "ground_state": {"method": "r²SCAN", "program": "dft", "energy_above_hull_meV_per_atom": 46, "magnetic_order": "none"}, "notes_on_the_results": {"notes": ["The longitudinal e is largest in size along (x, y, z) = (0.12, 0.64, 0.76), at −0.13 C/m². Of that, +0.55 comes from the electrons with the atoms held, and −0.68 from the atoms' shifts.", "A plate's most nearly longitudinal thickness vibration has a coupling k² of up to 0.2%, with the plate's normal along (x, y, z) = (0.08, 0.65, 0.76). Along it, the static permittivity with the cell held is 8.9, and the stiffness against stretching is 135 GPa. A shear thickness vibration's k² is up to 0.3%, with the normal along (x, y, z) = (0.13, 0.00, 0.99). Its motion is along (x, y, z) = (0.00, 1.00, 0.00), with an e of 0.10 C/m² in size and a stiffness at zero field of 46.2 GPa. The static permittivity along that normal is 8.9.", "In a film that its substrate holds in the plane, the transverse coefficient e₃₁,f, which is the charge on its faces for a stretch in the plane, is up to 0.13 C/m² in size, with the film's normal along b. With that normal, e₃₁,f is +0.13 C/m² for a stretch along (x, y, z) = (0.99, 0.00, −0.17), against −0.06 for one across that. Of the +0.13, −0.51 comes from the electrons with the atoms held, and +0.64 from the atoms' shifts. The harvesting figure e₃₁,f²/ε is up to 0.2 GPa, with the normal along b, where the film's relative permittivity is 8.7.", "In size, the largest longitudinal d is 1.4 pC/N, along (x, y, z) = (0.06, 0.69, 0.72). The largest voltage coefficient g of a plate with electrodes on its faces, which is d over the free crystal's permittivity, both along its normal, is 18.4 mV m/N, along (x, y, z) = (0.06, 0.70, 0.72). The largest shear coefficient of any cut is 2.4 pC/N in size, with the field along b, and the shear in the plane normal to the field. The hydrostatic coefficient, which is the polarisation that an equal pressure on all sides gives, is 0.3 pC/N in size. For a field along the polar axis, in whichever sense gives the larger result, the least of the three principal strain coefficients is −0.9 pC/N.", "The electrons' and the atoms' parts largely cancel, so e and the figures that follow from it are rough."]}, "run_times": {"this_property": ["r²SCAN DFPT Γ-point phonons, permittivity and Born charges with their ground state (8 atoms, 96 k-points, further k-points of its own for the field's response): 49 s on 16 vCPUs (AMD EPYC).", "r²SCAN single point with Berry-phase polarisation, 9 runs (8 atoms, 6×6×6 k-mesh): 42 to 73 s each on 4 vCPUs (AMD EPYC), summing to 8.5 min.", "Together these used 47 vCPU-minutes."]}}